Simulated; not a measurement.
{"material": "amorphous Y₀.₇Sr₀.₃O₁.₃₅ on 4H-SiC", "family": "amorphous insulators on GaN and silicon carbide", "design": {"channel": "4H-SiC", "host": "Y", "guest": "Sr", "share": 0.3, "nitrogen": 0}, "what": "one cell of amorphous Y₀.₇Sr₀.₃O₁.₃₅", "formula": "Sr13Y30O58", "method": "Quenched from the melt with the learned potential PET-MAD, which also gave the vibrations, and relaxed with its cell in r²SCAN (our DFT code). The gap with vibrations is from one snapshot, so its difference from the gap at rest is noisy. A gap is at Γ. It passes over one filled level for every 20 anions, and up to as many empty ones that are spread over fewer than ten atoms. The optical permittivity is from r²SCAN in VASP.", "check_against_measurements": {"summary": "Barriers for holes were compared with 18 photoemission values from three groups, mostly of simple oxides on GaN. A change of insulator within one group's values was 0.63 eV off, against 1.03 eV for predicting no change, but among the metal oxides alone it was hardly better than predicting no change. Barriers for electrons failed the same check (1.6 eV off, no better than no change), and oxynitrides, the interface's own dipole and the other properties are unchecked.", "properties": {"barrier for holes": {"bar": "missed, with an error in a change of 0.63 eV, where 0.5 was allowed and predicting no change gives 1.03", "least_change_taken_as_resolved": "0.65 eV"}}, "failed": {"barrier for electrons": "an error in a change of 1.63 eV, against a bar of 0.50 and 1.60 for predicting no change"}}, "known_limit": "Against 12 measured cases on GaN and SiC, ten of this method's conduction edges were within about 0.8 eV, as often high as low. MgO's was about 3 eV too low, and that of an oxide of Al and Ti 1.5 eV too high. So a change in the barrier for electrons between insulators was no better than predicting none.", "caveats": ["By our own rule, a cell is partly crystallised if its cations' strongest Bragg peak is over half a perfect crystal's. Glassy ones have 0.15 to 0.4 of it, and some lie between.", "The hybrid's gaps of these glasses can miss those of real films by about 2 eV either way. Silica's is 9.9 eV against a measured 8.9 (Afanas'ev and Stesmans, 2000), and MgO's barriers on GaN are 2.3 eV for holes and 0.1 for electrons, against a measured 1.2 and 2.8 (Supardan and colleagues, 2019)."], "quench_ps": 14.1, "partly_crystallised": false, "density_g_cm3": 4.637, "optical_permittivity_zz": 3.568, "gap_ev": {"r2scan": 3.633, "hse06": 4.598, "dielectric_dependent_pbe0": 5.594, "dielectric_dependent_pbe0_with_vibrations": 5.418}, "cations": {"Sr": {"anions_around": 5.615, "median_bond_angstrom": 2.544}, "Y": {"anions_around": 5.733, "median_bond_angstrom": 2.252}}, "largest_force_left_ev_angstrom": 0.051, "structure_from_learned_potential": {"lattice_angstrom": [[11.962, 0.0, 0.0], [0.0, 11.962, 0.0], [0.0, 0.0, 11.962]], "sites_fractional": [["O", 0.8193, 0.9308, 0.4342], ["O", 0.2883, 0.231, 0.8877], ["Y", 0.284, 0.4321, 0.4518], ["O", 0.5239, 0.8162, 0.2377], ["Y", 0.9939, 0.5669, 0.4342], ["Y", 0.8195, 0.7185, 0.9957], ["O", 0.8755, 0.5002, 0.6046], ["Y", 0.6907, 0.0853, 0.8106], ["O", 0.8632, 0.5453, 0.0292], ["O", 0.3058, 0.8684, 0.4683], ["Sr", 0.8309, 0.5478, 0.2297], ["O", 0.7374, 0.3714, 0.1733], ["Y", 0.416, 0.7498, 0.3749], ["Y", 0.3557, 0.7868, 0.8632], ["O", 0.8339, 0.6829, 0.4061], ["Sr", 0.2081, 0.2911, 0.6981], ["Sr", 0.6862, 0.0798, 0.4894], ["Y", 0.5037, 0.1078, 0.2637], ["O", 0.2166, 0.048, 0.0797], ["Y", 0.4121, 0.6126, 0.6447], ["O", 0.7134, 0.193, 0.9782], ["Y", 0.7589, 0.3355, 0.4064], ["Y", 0.5343, 0.6678, 0.1247], ["Sr", 0.4761, 0.1817, 0.9675], ["O", 0.9197, 0.4164, 0.3663], ["O", 0.8812, 0.1854, 0.3903], ["O", 0.722, 0.4361, 0.8082], ["O", 0.6952, 0.6776, 0.8651], ["O", 0.3618, 0.4196, 0.6256], ["O", 0.9745, 0.6419, 0.833], ["Y", 0.643, 0.8165, 0.7377], ["O", 0.3949, 0.9741, 0.8588], ["O", 0.2549, 0.4066, 0.2782], ["Sr", 0.1384, 0.7962, 0.3416], ["O", 0.4521, 0.2614, 0.162], ["O", 0.5288, 0.1629, 0.7669], ["O", 0.8475, 0.1462, 0.757], ["O", 0.5828, 0.4892, 0.0277], ["O", 0.0636, 0.7195, 0.5204], ["O", 0.245, 0.0301, 0.6623], ["Y", 0.2377, 0.0545, 0.8958], ["Y", 0.8208, 0.5899, 0.7473], ["Sr", 0.5241, 0.2926, 0.6161], ["Sr", 0.0133, 0.0662, 0.6722], ["O", 0.3336, 0.049, 0.289], ["O", 0.2101, 0.8532, 0.9652], ["O", 0.5912, 0.7479, 0.447], ["Y", 0.0614, 0.8184, 0.8499], ["O", 0.3411, 0.6101, 0.4752], ["Y", 0.4465, 0.0113, 0.6848], ["Y", 0.8523, 0.3209, 0.7014], ["O", 0.4536, 0.1096, 0.5205], ["O", 0.0044, 0.8697, 0.6838], ["O", 0.294, 0.7567, 0.2256], ["O", 0.7747, 0.7303, 0.6403], ["O", 0.0125, 0.2636, 0.6267], ["O", 0.7223, 0.2788, 0.5757], ["O", 0.6346, 0.981, 0.661], ["Y", 0.697, 0.8275, 0.3189], ["Sr", 0.7684, 0.1705, 0.1861], ["O", 0.4577, 0.7855, 0.0153], ["O", 0.4031, 0.5935, 0.8317], ["O", 0.9486, 0.8359, 0.9899], ["Sr", 0.2518, 0.2213, 0.1974], ["O", 0.1753, 0.509, 0.0441], ["O", 0.668, 0.0064, 0.2639], ["Y", 0.0336, 0.2931, 0.453], ["O", 0.4615, 0.8006, 0.7059], ["Sr", 0.9304, 0.1595, 0.945], ["Y", 0.237, 0.5674, 0.2012], ["O", 0.6597, 0.4874, 0.3701], ["Y", 0.3433, 0.9084, 0.1243], ["O", 0.7004, 0.9178, 0.8813], ["O", 0.2091, 0.236, 0.4462], ["Y", 0.9511, 0.0206, 0.3418], ["Y", 0.0518, 0.9563, 0.0826], ["O", 0.7195, 0.7287, 0.1498], ["O", 0.0802, 0.6095, 0.2849], ["Y", 0.9029, 0.81, 0.5406], ["O", 0.1439, 0.4431, 0.811], ["Y", 0.7545, 0.3869, 0.9896], ["O", 0.9179, 0.3505, 0.8993], ["O", 0.1184, 0.454, 0.5123], ["O", 0.0603, 0.0214, 0.8736], ["O", 0.213, 0.7454, 0.7403], ["O", 0.5863, 0.5736, 0.6592], ["Y", 0.6887, 0.6096, 0.5029], ["Sr", 0.112, 0.579, 0.677], ["Y", 0.5775, 0.5438, 0.8506], ["Sr", 0.6241, 0.9188, 0.0647], ["O", 0.9503, 0.0966, 0.1443], ["Sr", 0.3056, 0.4352, 0.9205], ["Y", 0.027, 0.4931, 0.9423], ["O", 0.0102, 0.8884, 0.238], ["O", 0.4438, 0.5575, 0.2286], ["O", 0.0801, 0.9837, 0.4698], ["Y", 0.5562, 0.4002, 0.222], ["Y", 0.2811, 0.0649, 0.4619], ["O", 0.4772, 0.0333, 0.0989], ["Y", 0.1797, 0.857, 0.5998], ["O", 0.6163, 0.2413, 0.3364]]}, "structure_after_r2scan": {"lattice_angstrom": [[11.606, -0.097, -0.14], [-0.097, 11.753, -0.433], [-0.14, -0.433, 12.446]], "sites_fractional": [["O", 0.7969, 0.9217, 0.4323], ["O", 0.2895, 0.2361, 0.9105], ["Y", 0.2886, 0.4271, 0.458], ["O", 0.5172, 0.8245, 0.2277], ["Y", 0.9878, 0.5522, 0.4358], ["Y", 0.8353, 0.7054, 0.9907], ["O", 0.8695, 0.4836, 0.5932], ["Y", 0.6809, 0.1144, 0.7917], ["O", 0.8776, 0.5393, 0.0363], ["O", 0.2956, 0.8646, 0.4539], ["Sr", 0.8495, 0.5495, 0.2241], ["O", 0.7075, 0.403, 0.1666], ["Y", 0.4131, 0.7426, 0.3613], ["Y", 0.3545, 0.7947, 0.8602], ["O", 0.8312, 0.6708, 0.4014], ["Sr", 0.2276, 0.2797, 0.7197], ["Sr", 0.6736, 0.0775, 0.4947], ["Y", 0.531, 0.0996, 0.2471], ["O", 0.2168, 0.0369, 0.1028], ["Y", 0.4069, 0.627, 0.6425], ["O", 0.7041, 0.2125, 0.9626], ["Y", 0.7566, 0.3444, 0.4566], ["Y", 0.5397, 0.6589, 0.1101], ["Sr", 0.4872, 0.1812, 0.9759], ["O", 0.9046, 0.3941, 0.3589], ["O", 0.8738, 0.177, 0.4133], ["O", 0.7309, 0.4508, 0.8069], ["O", 0.7057, 0.7009, 0.8605], ["O", 0.3542, 0.426, 0.6254], ["O", 0.9676, 0.636, 0.8376], ["Y", 0.6458, 0.8334, 0.7323], ["O", 0.3804, 0.983, 0.8521], ["O", 0.317, 0.4039, 0.2882], ["Sr", 0.1196, 0.7863, 0.3361], ["O", 0.4678, 0.2489, 0.1692], ["O", 0.5059, 0.1838, 0.7674], ["O", 0.8581, 0.1453, 0.7609], ["O", 0.5628, 0.4974, 0.9924], ["O", 0.0637, 0.7081, 0.5158], ["O", 0.2417, 0.0337, 0.6354], ["Y", 0.2365, 0.0595, 0.9305], ["Y", 0.815, 0.5975, 0.7283], ["Sr", 0.5214, 0.3031, 0.6223], ["Sr", 0.0208, 0.0647, 0.6738], ["O", 0.3632, 0.039, 0.2907], ["O", 0.2054, 0.8512, 0.9597], ["O", 0.5878, 0.7593, 0.4281], ["Y", 0.0568, 0.8275, 0.8428], ["O", 0.3467, 0.6092, 0.4721], ["Y", 0.4328, 0.0193, 0.6881], ["Y", 0.8694, 0.3189, 0.7214], ["O", 0.4522, 0.119, 0.5327], ["O", 0.0079, 0.8657, 0.6797], ["O", 0.2798, 0.7456, 0.2219], ["O", 0.7778, 0.741, 0.6314], ["O", 0.0286, 0.2647, 0.6354], ["O", 0.7226, 0.2618, 0.6064], ["O", 0.6246, 0.9912, 0.6559], ["Y", 0.6945, 0.8268, 0.2999], ["Sr", 0.7992, 0.2228, 0.22], ["O", 0.4598, 0.7767, 0.0086], ["O", 0.3992, 0.6016, 0.8174], ["O", 0.9351, 0.854, 0.9764], ["Sr", 0.2631, 0.2107, 0.2173], ["O", 0.1839, 0.4935, 0.0557], ["O", 0.7072, 0.0067, 0.2446], ["Y", 0.0327, 0.2783, 0.4642], ["O", 0.4583, 0.8109, 0.703], ["Sr", 0.9129, 0.1427, 0.949], ["Y", 0.2437, 0.5526, 0.2114], ["O", 0.6235, 0.4665, 0.4204], ["Y", 0.3548, 0.8955, 0.1336], ["O", 0.6827, 0.9571, 0.8667], ["O", 0.2032, 0.2228, 0.4189], ["Y", 0.9179, 0.0098, 0.3361], ["Y", 0.045, 0.9505, 0.0954], ["O", 0.7227, 0.7231, 0.1363], ["O", 0.0767, 0.5823, 0.2885], ["Y", 0.9072, 0.8172, 0.5287], ["O", 0.1533, 0.4433, 0.8162], ["Y", 0.7405, 0.3964, 0.9862], ["O", 0.9193, 0.3401, 0.9065], ["O", 0.1162, 0.4473, 0.5064], ["O", 0.0663, 0.0257, 0.8684], ["O", 0.2159, 0.7436, 0.7292], ["O", 0.5922, 0.595, 0.6587], ["Y", 0.6762, 0.629, 0.4978], ["Sr", 0.1143, 0.5641, 0.6811], ["Y", 0.5789, 0.5635, 0.8374], ["Sr", 0.6444, 0.9161, 0.0435], ["O", 0.9518, 0.1001, 0.152], ["Sr", 0.3258, 0.4449, 0.9311], ["Y", 0.035, 0.4844, 0.944], ["O", 0.9833, 0.8712, 0.2291], ["O", 0.4568, 0.5755, 0.2322], ["O", 0.0413, 0.9524, 0.4662], ["Y", 0.5388, 0.4005, 0.2592], ["Y", 0.2946, 0.0586, 0.4544], ["O", 0.4868, 0.0219, 0.0875], ["Y", 0.1809, 0.8477, 0.5925], ["O", 0.6319, 0.239, 0.3484]]}, "run_times": ["r²SCAN and HSE06 on the channel's crystal in our DFT code (8 atoms): 8 s on 16 vCPUs (Intel Xeon).", "melt, quench and vibrations of the glass with PET-MAD, 6 runs (101 atoms): 2,363 to 3,747 s each on 4 vCPUs (AMD EPYC).", "r²SCAN relaxation of the glass in our DFT code, 6 runs (101 atoms): 216 to 734 s each on 16 vCPUs (Intel Xeon).", "levels of the glass in our DFT code, once with HSE06 and twice with dielectric-dependent PBE0, 6 runs (101 atoms): 351 to 539 s each on 16 vCPUs (Intel Xeon).", "melt and quench of the insulator on the channel with PET-MAD, 10 runs (274 atoms): 1,150 to 2,114 s each on 16 vCPUs (AMD EPYC, Intel Xeon).", "r²SCAN relaxation of the stack in our DFT code, 10 runs (370 atoms): 335 to 698 s each on 16 vCPUs (Intel Xeon)."]}